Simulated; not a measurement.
{"formula": "CaAgScS3", "space_group": "P2_1/m", "property": "point defect", "of": {"defect": "Ag vacancy"}, "method": {"name": "DD-RSH-CAM supercell at one k-point, with the atoms held where r²SCAN left them after a search in PBEsol, and corrected for its size", "program": "VASP 6.6.1, with our DFT code for the band gap and the permittivities, and pydefect 0.10.1 for the correction"}, "notes": ["Charges from +1 to −1 were calculated, in a supercell of 48 atoms whose images lie 10.0 Å apart. There, at one mean-value k-point, away from Γ, VASP relaxed eight defect structures with PBEsol, and then, with r²SCAN, the best at each charge that the defect held. A relaxation stops, often at its first step in the second functional, once it is predicted to gain under 4 meV more in the first or 8 meV in the second, and that gain is counted. One that runs out of steps may have up to 50 meV left. The size correction (after Kumagai and Oba) uses a static permittivity of 16 to 30 by axis.", "Only the nearest neighbours are listed, so longer bonds may be left out.", "The remaining notes are on the crystal's structure and ground state.", "r²SCAN puts Cu's and Ag's filled d levels too high, so such a compound's gap is typically 0.6 to 1.1 eV too narrow, and can close."], "structure": {"cell": {"a": 7.275, "b": 3.821, "c": 9.247, "beta": 106.5}, "sites": [["Ag", "2e", 0.112, 0.25, 0.0909], ["Ca", "2e", 0.26, 0.25, 0.7899], ["Sc", "2e", 0.6886, 0.25, 0.6536], ["S", "2e", 0.0659, 0.25, 0.3445], ["S", "2e", 0.567, 0.25, 0.3654], ["S", "2e", 0.6905, 0.25, 0.9583]], "relaxed_in": "r²SCAN", "starting_structure": "a calculated one from the Open Quantum Materials Database"}, "values": {"host_band_gap_eV": 1.99, "stable_charges": [0, -1], "further_charges_may_be_stable": true, "transition_levels": [{"charges": "0/-1", "above_valence_band_eV": 0.14, "below_conduction_band_eV": 1.85}]}, "ground_state": {"method": "r²SCAN", "program": "our DFT code", "energy_above_hull_meV_per_atom": 80, "magnetic_order": "none"}, "notes_on_the_results": {"notes": ["VASP then ran DD-RSH-CAM on three of the defect's structures and on the perfect cell, with the atoms held. Those are the states that were stable in r²SCAN or might become so, and the hybrid hasn't tested any other charge. The valence-band top is the perfect cell's highest level, moved by r²SCAN's step from its k-point to the true top, and the gap of 2.0 eV is DD-RSH-CAM's by our DFT code. DD-RSH-CAM's share of exact exchange falls from 100% at short range to 15% at long range, which is the inverse of the crystal's electronic permittivity, and is half way between at 0.4 Å.", "As the Fermi level rises through the gap, the defect's charge goes from 0 to −1. (0/−1) lies 0.14 eV above the valence-band top and 1.85 eV below the conduction-band bottom. No positive state was found to be stable in the gap (but no starting structure put a second hole into the first one's distortion).", "Counting from the valence-band top, the study from r²SCAN's energies, in HSE06's gap of 1.6 eV, has (0/−1) at 0.11 eV. That puts (0/−1) 1.45 eV below HSE06's conduction-band bottom. That study's energy at a charge of 0 isn't plain r²SCAN's, whose self-interaction tends to spread a carrier. The trapped hole's energy is taken from its orbital, as calculated in the same structure without that carrier.", "At a charge of −1, its 4 nearest S (at first 2.46 to 2.96 Å away) move by up to 0.1 Å outwards and 0.2 Å inwards, and its 2 nearest Ag (at first 2.75 Å away) move about 0.55 Å inwards. At a charge of 0, with one unpaired electron and 88% of the atoms' spin on one Ag and four S, one Ag atom nearby moves 1.3 Å, to lie between two empty sites, and then has 4 S at 2.45 to 2.70 Å and 2 Ag at 2.86 Å."], "on_the_method": {"known_error": "This sort of defect wasn't checked systematically, but donors' levels deeper than 0.1 eV were 0.4 eV from measured ones on average, and anion vacancies' 0.2 eV."}}, "run_times": {"this_property": ["Our DFT code, r²SCAN DFPT permittivity and Born charges with their ground state (12 atoms, 96 k-points, further k-points of its own for the field's response): 67 s on 16 vCPUs (AMD EPYC).", "Our DFT code, RPA@r²SCAN dielectric matrix at one q-point with its ground state (12 atoms, 2 k-points, 1,028 empty bands, 150 eV screening cutoff): 19 s on 16 vCPUs (AMD EPYC).", "Our DFT code, DD-RSH-CAM single point (12 atoms, 70 k-points): 1.8 min on 16 vCPUs (AMD EPYC).", "Our DFT code, DD-RSH-CAM's screened stand-in single point with band energies (12 atoms, 70 k-points, bands at 2 k-points): 2.3 min on 16 vCPUs (AMD EPYC).", "Our DFT code, r²SCAN single point (12 atoms, 36 k-points): 8 s on 4 vCPUs (AMD EPYC).", "Our DFT code, HSE06 single point with band energies (12 atoms, 70 k-points, bands at 2 k-points): 2.1 min on 16 vCPUs (AMD EPYC).", "Our DFT code, r²SCAN single point with band energies (12 atoms, 80 k-points, bands at 4 k-points): 8 s on 4 vCPUs (AMD EPYC).", "Our DFT code, r²SCAN DFPT Γ-point phonons, permittivity and Born charges with their ground state (12 atoms, 96 k-points, further k-points of its own for the field's response): 1.7 min on 16 vCPUs (AMD EPYC).", "pydefect, finite-size charge corrections, 16 runs: 2 to 3 s each on 4 vCPUs (AMD EPYC), summing to 41 s.", "Its runs, timed or not, include those on the perfect crystal, and the semilocal search for the defect's structures."]}}